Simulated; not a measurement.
{"series": "Ions by the loss of Cl from AlCl(NMe2)ₙ, in the gas", "what_changes": "the number of NMe2 ligands, n", "about": "These values are gathered from the members' own records, and the series may have further members that aren't given here. A pair of members is compared in the methods that have both. The methods disagree on it if two put it in opposite orders, each by more than any stated margin, and it's otherwise too close to tell if one is within that margin. Signs are counted likewise. A percentage is null where the mean size is within the margin. Agreement between methods doesn't show that they're right.", "quantities": [{"quantity": "the threshold at 0 K of dissociative attachment, with the electron on what is lost, in eV", "methods_and_checks": ["A threshold is the least energy that an electron has to bring for the parts at rest, with no barrier or resonance calculated, and a negative one means that the step gives out energy. Single points in PySCF, in a triple-zeta basis with diffuse functions (quadruple zeta for CCSD(T)), on ωB97X-D3(BJ) structures, with a shared spin–orbit shift and, unless the value is vertical, zero-point energy. A member may never have been made. Each ion has the lowest form that any start reached. Other isomers weren't searched for, and may lie lower. Thresholds of attachment aren't checked against measurements."], "members": [{"member": "e⁻ + AlCl → Al + Cl⁻", "ωB97M-V": 1.72, "PBE0-D3(BJ)": 1.58, "r²SCAN-D4": 1.57, "B2GP-PLYP-D3(BJ)": 1.64, "CCSD(T)": 1.65}, {"member": "e⁻ + AlCl(NMe2) → Al(NMe2) + Cl⁻", "ωB97M-V": -0.4, "PBE0-D3(BJ)": -0.09, "r²SCAN-D4": 0.06, "B2GP-PLYP-D3(BJ)": -0.18, "CCSD(T)": -0.23}, {"member": "e⁻ + AlCl(NMe2)2 → Al(NMe2)2 + Cl⁻", "ωB97M-V": 1.78, "PBE0-D3(BJ)": 1.6, "r²SCAN-D4": 1.56, "B2GP-PLYP-D3(BJ)": 1.7, "CCSD(T)": 1.72}], "agreement": {"margin": 0.05, "all methods": {"on_each_member's_sign": {"agree": 2, "disagree": 1}, "on_each_pair's_order": {"agree": 2, "disagree": 0, "too_close_to_tell": 1}}, "PBE0-D3(BJ) against ωB97M-V": {"on_each_member's_sign": {"agree": 3, "disagree": 0}, "on_each_pair's_order": {"agree": 2, "disagree": 0, "too_close_to_tell": 1}, "mean_difference": -0.00333, "mean_absolute_difference_as_percent_of_the_mean_size": 16.2, "mean_absolute_difference_in_changes_between_members_as_percent_of_their_mean_size": 22.5}, "r²SCAN-D4 against ωB97M-V": {"on_each_member's_sign": {"agree": 2, "disagree": 1}, "on_each_pair's_order": {"agree": 2, "disagree": 0, "too_close_to_tell": 1}, "mean_difference": 0.03, "mean_absolute_difference_as_percent_of_the_mean_size": 21.3, "mean_absolute_difference_in_changes_between_members_as_percent_of_their_mean_size": 31.2}, "B2GP-PLYP-D3(BJ) against ωB97M-V": {"on_each_member's_sign": {"agree": 3, "disagree": 0}, "on_each_pair's_order": {"agree": 3, "disagree": 0}, "mean_difference": 0.02, "mean_absolute_difference_as_percent_of_the_mean_size": 9.7, "mean_absolute_difference_in_changes_between_members_as_percent_of_their_mean_size": 13.8}, "CCSD(T) against ωB97M-V": {"on_each_member's_sign": {"agree": 3, "disagree": 0}, "on_each_pair's_order": {"agree": 3, "disagree": 0}, "mean_difference": 0.0133, "mean_absolute_difference_as_percent_of_the_mean_size": 7.7, "mean_absolute_difference_in_changes_between_members_as_percent_of_their_mean_size": 11.0}}}, {"quantity": "the threshold at 0 K of dissociative ionisation, in eV", "methods_and_checks": ["A threshold is the least energy that an electron has to bring for the parts at rest, with no barrier or resonance calculated, and a negative one means that the step gives out energy. Single points in PySCF, in a triple-zeta basis with diffuse functions (quadruple zeta for CCSD(T)), on ωB97X-D3(BJ) structures, with a shared spin–orbit shift and, unless the value is vertical, zero-point energy. A member may never have been made. Each ion has the lowest form that any start reached. Other isomers weren't searched for, and may lie lower. The check that follows covers only the members that are marked as within it. On 16 measured thresholds of dissociative ionisation (of halomethanes, three hydrides and three carbonyls), ωB97M-V is off by a mean of 0.25 eV (2.1%), which passes the limit of 3% that was set beforehand, as do its trends."], "members": [{"member": "e⁻ + AlCl → Al⁺ + Cl + 2 e⁻", "ωB97M-V": 10.96, "PBE0-D3(BJ)": 11.19, "r²SCAN-D4": 11.31, "B2GP-PLYP-D3(BJ)": 11.03, "CCSD(T)": 11.14}, {"member": "e⁻ + AlCl(NMe2) → Al(NMe2)⁺ + Cl + 2 e⁻", "ωB97M-V": 10.9, "PBE0-D3(BJ)": 11.13, "r²SCAN-D4": 11.33, "B2GP-PLYP-D3(BJ)": 11.12, "CCSD(T)": 11.2}, {"member": "e⁻ + AlCl(NMe2)2 → Al(NMe2)2⁺ + Cl + 2 e⁻", "ωB97M-V": 11.51, "PBE0-D3(BJ)": 11.48, "r²SCAN-D4": 11.56, "B2GP-PLYP-D3(BJ)": 11.42, "CCSD(T)": 11.51}], "agreement": {"margin": 0.05, "all methods": {"on_each_member's_sign": {"agree": 3, "disagree": 0}, "on_each_pair's_order": {"agree": 2, "disagree": 1}}, "PBE0-D3(BJ) against ωB97M-V": {"on_each_member's_sign": {"agree": 3, "disagree": 0}, "on_each_pair's_order": {"agree": 3, "disagree": 0}, "mean_difference": 0.143, "mean_absolute_difference_as_percent_of_the_mean_size": 1.5, "mean_absolute_difference_in_changes_between_members_as_percent_of_their_mean_size": 42.6}, "r²SCAN-D4 against ωB97M-V": {"on_each_member's_sign": {"agree": 3, "disagree": 0}, "on_each_pair's_order": {"agree": 2, "disagree": 0, "too_close_to_tell": 1}, "mean_difference": 0.277, "mean_absolute_difference_as_percent_of_the_mean_size": 2.5, "mean_absolute_difference_in_changes_between_members_as_percent_of_their_mean_size": 62.3}, "B2GP-PLYP-D3(BJ) against ωB97M-V": {"on_each_member's_sign": {"agree": 3, "disagree": 0}, "on_each_pair's_order": {"agree": 2, "disagree": 1}, "mean_difference": 0.0667, "mean_absolute_difference_as_percent_of_the_mean_size": 1.1, "mean_absolute_difference_in_changes_between_members_as_percent_of_their_mean_size": 50.8}, "CCSD(T) against ωB97M-V": {"on_each_member's_sign": {"agree": 3, "disagree": 0}, "on_each_pair's_order": {"agree": 2, "disagree": 1}, "mean_difference": 0.16, "mean_absolute_difference_as_percent_of_the_mean_size": 1.4, "mean_absolute_difference_in_changes_between_members_as_percent_of_their_mean_size": 49.2}}}, {"quantity": "the threshold at 0 K of dissociative attachment, with the electron on what remains, in eV", "methods_and_checks": ["A threshold is the least energy that an electron has to bring for the parts at rest, with no barrier or resonance calculated, and a negative one means that the step gives out energy. Single points in PySCF, in a triple-zeta basis with diffuse functions (quadruple zeta for CCSD(T)), on ωB97X-D3(BJ) structures, with a shared spin–orbit shift and, unless the value is vertical, zero-point energy. A member may never have been made. Each ion has the lowest form that any start reached. Other isomers weren't searched for, and may lie lower. Thresholds of attachment aren't checked against measurements."], "members": [{"member": "e⁻ + AlCl → Al⁻ + Cl", "ωB97M-V": 4.98, "PBE0-D3(BJ)": 4.6, "r²SCAN-D4": 4.56, "B2GP-PLYP-D3(BJ)": 4.85, "CCSD(T)": 4.74}, {"member": "e⁻ + AlCl(NMe2)2 → Al(NMe2)2⁻ + Cl", "ωB97M-V": 4.08, "PBE0-D3(BJ)": 4.02, "r²SCAN-D4": 4.09, "B2GP-PLYP-D3(BJ)": 4.14, "CCSD(T)": 4.02}], "agreement": {"margin": 0.05, "all methods": {"on_each_member's_sign": {"agree": 2, "disagree": 0}, "on_each_pair's_order": {"agree": 1, "disagree": 0}}, "PBE0-D3(BJ) against ωB97M-V": {"on_each_member's_sign": {"agree": 2, "disagree": 0}, "on_each_pair's_order": {"agree": 1, "disagree": 0}, "mean_difference": -0.22, "mean_absolute_difference_as_percent_of_the_mean_size": 4.9, "mean_absolute_difference_in_changes_between_members_as_percent_of_their_mean_size": 35.6}, "r²SCAN-D4 against ωB97M-V": {"on_each_member's_sign": {"agree": 2, "disagree": 0}, "on_each_pair's_order": {"agree": 1, "disagree": 0}, "mean_difference": -0.205, "mean_absolute_difference_as_percent_of_the_mean_size": 4.7, "mean_absolute_difference_in_changes_between_members_as_percent_of_their_mean_size": 47.8}, "B2GP-PLYP-D3(BJ) against ωB97M-V": {"on_each_member's_sign": {"agree": 2, "disagree": 0}, "on_each_pair's_order": {"agree": 1, "disagree": 0}, "mean_difference": -0.035, "mean_absolute_difference_as_percent_of_the_mean_size": 2.1, "mean_absolute_difference_in_changes_between_members_as_percent_of_their_mean_size": 21.1}, "CCSD(T) against ωB97M-V": {"on_each_member's_sign": {"agree": 2, "disagree": 0}, "on_each_pair's_order": {"agree": 1, "disagree": 0}, "mean_difference": -0.15, "mean_absolute_difference_as_percent_of_the_mean_size": 3.3, "mean_absolute_difference_in_changes_between_members_as_percent_of_their_mean_size": 20.0}}}]}